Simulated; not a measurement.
{"step": "Ru(CH3C(O)CC(CH3)O)* → Ru* + CH3C(O)CC(CH3)O*", "face": "CsCl-type RuSi(110)", "about": "Part of a network of reactions for the thermal atomic layer deposition of RuSi on itself. The slab was cut from the crystal at rev-vdW-DF2's lattice (a = 2.931 Å), and is 6.3 Å thick, with its lowest 50% of atoms held and Ru and Si outermost. In rev-vdW-DF2 it had the lowest surface energy of 8 endings of 5 low-index faces that aren't polar, each in its smallest cell, at chemical potentials midway between those of the film's equilibria with its two neighbouring solids. In rev-vdW-DF2's tests of this slab with Cl, CO and an adatom, a finer k-mesh than the energies' moved an energy of adsorption by up to 0.03 eV (1.5%), a wider cell (where the site was the same) by 0.02 eV (1.1%), and more held layers by 0.04 eV (2.2%), where the percentages are of those energies' mean size. The film is taken to be this form of the crystal, though it may grow in another, or be amorphous.", "method": "Plane-wave PAW DFT in our DFT code. rev-vdW-DF2 made the structures and vibrations, from starts that learned potentials proposed, and r²SCAN+rVV10, optB88-vdW and RPBE are single points on those structures. optB88-vdW is close kin to rev-vdW-DF2, so their agreement shows little, and RPBE has no dispersion, so it binds large fragments too weakly. A star marks what is adsorbed. Each fragment is alone in its cell on a clean face, where a film that grows is crowded and rough. Energies are electronic, with no zero-point energy unless they say so. The slab is Ru32Si32, with its lowest 32 atoms held, in a cell of 0.97 nm² by 25 Å, with a dipole correction. Its k-mesh is 2×2 shifted for structures and 3×3 for energies, which are extrapolated from a Gaussian smearing of 0.2 eV. Each energy had a search for lower electronic states. rev-vdW-DF2's also tested for a magnet, and the other methods have spin only where it found one. Wavenumbers are with the slab held still, so by the reduced mass the stretch of a bond to one of its atoms is too low, by up to about half where that atom is much the lighter. Reactants and products are each at their lowest found, and apart, from runs that aren't among those timed here. Atoms count as bonded within 1.22 times the sum of their covalent radii plus 0.1 Å, and hollows of different stacking aren't told apart.", "search": "The learned potential PET-MAD began 32 scans, and refined the lowest, which it also tried at 24 other places. Another learned potential climbed from 32 copies of the lowest tops. DFT tried 2 of the lowest paths, and a lower one may exist. Moves between sites and conformers are taken to be faster than the step. One calculator jumped between all these structures, which is the likely cause of any warning on its trajectory's energy.", "known_errors": ["Against 15 barriers of small molecules on Ru, Rh, Ir and NiAl, derived from measurements (three are those of functionals that match molecular beams, one of them RPBE), the mean absolute error was 0.41 eV (46% of the mean size) in rev-vdW-DF2, 0.50 (55%) in r²SCAN+rVV10, 0.35 (39%) in optB88-vdW and 0.16 (18%) in RPBE. On average rev-vdW-DF2 put the 7 from the gas 0.56 eV (77%) too low, the 5 splittings on the surface 0.29 eV (31%) too low and the 3 recombinations 0.28 eV (22%) too high. In rev-vdW-DF2, 29 differences between them of over 0.2 eV (0.87 on average) were 58% off, and 86% had the right sign. So rev-vdW-DF2 missed our pass mark (0.2 eV and 25%, with differences under 50% off and 85% right in sign). RPBE met it. Trends between faces are barely tested. No measured case had a halogen, a precursor or a large ligand, or was on Mo or a silicide.", "In all 26 whole reactions that were checked against tabulated enthalpies (of metal halides, carbonyls and RuO₄), all four methods put the way from the gaseous precursor to the film too far uphill, by a mean 1.6 to 1.9 eV a molecule (47% to 57% of the mean size). Their spread doesn't show this error, and how it's shared among the steps is unknown.", "A random 162 steps were searched again on PET-MAD alone, about three times as hard and from another seed. In rev-vdW-DF2 its top was over 0.1 eV lower (about 14% of a typical barrier) in 24, and that much higher in 11. Only 10 of the lower ones were converged saddles that lead to the products, and those were at most 0.5 eV lower.", "As a test of the program alone, VASP made r²SCAN+rVV10 single points on the same structures for 1099 steps of smaller fragments without spin. Its barriers differed from our DFT code's by a mean 0.004 eV (0.6% of their mean size), and by at most 0.03."], "top_above_the_reactants_eV": {"r²SCAN+rVV10": 0.7, "optB88-vdW": 0.36, "RPBE": 0.63}, "reaction_energy_eV": {"rev-vdW-DF2": 0.54, "r²SCAN+rVV10": 0.51, "optB88-vdW": 0.28, "RPBE": 0.32, "range": "0.26 eV, 63% of their mean size (0.26 eV without RPBE)", "signs": "agree"}, "rates": {"about": "By transition-state theory, at kT/h over the highest in free energy of the top and the two sides, with no tunnelling, diffusion or count of equivalent paths. Where two fragments meet, a constant is per site, and is to be multiplied by both coverages. The adsorbate's atoms vibrate harmonically on a rigid slab, with imaginary modes and those under 50 cm⁻¹ raised to that, which understates the entropy of what is loosely bound.", "°C": [200, 300, 400], "forward": {"rev-vdW-DF2_zero_point_change_to_the_top_eV": 0.01, "rev-vdW-DF2_prefactor_over_the_top_at_300_°C_per_s": "2.6e+12", "log10_rate_constant_per_s": {"rev-vdW-DF2": [5.3, 6.6, 7.5], "r²SCAN+rVV10": [4.9, 6.2, 7.1], "optB88-vdW": [8.4, 9.1, 9.6], "RPBE": [5.6, 6.8, 7.6], "range": [3.5, 2.9, 2.5], "range_without_RPBE": [3.5, 2.9, 2.5]}}, "backward": {"rev-vdW-DF2_zero_point_change_to_the_top_eV": -0.02, "rev-vdW-DF2_prefactor_over_the_top_at_300_°C_per_s": "1.5e+12", "log10_rate_constant_per_s": {"rev-vdW-DF2": [11.2, 11.4, 11.5], "r²SCAN+rVV10": [10.4, 10.7, 11.0], "optB88-vdW": [11.5, 11.6, 11.7], "RPBE": [9.1, 9.6, 10.0], "range": [2.4, 2.0, 1.7], "range_without_RPBE": [1.1, 0.9, 0.7]}}}, "in_rev-vdW-DF2": {"apart": {"Ru(CH3C(O)CC(CH3)O)*": "Ru to 2 Ru and 2 Si; C to 1 Ru; O to 1 Ru", "Ru*": "Ru to 2 Ru and 2 Si", "CH3C(O)CC(CH3)O*": "O to 1 Si (×2); C to 1 Ru"}, "along_the_path": {"before": {"eV_against_the_top_on_the_structures_mesh": -0.35, "parting_Ru1–C8_Å": 2.18, "bonded": "Ru to 2 Ru and 2 Si; O to 1 Si (×2); C to 1 Ru"}, "top": {"eV_against_the_top_on_the_structures_mesh": 0.0, "parting_Ru1–C8_Å": 2.74, "bonded": "Ru to 2 Ru and 2 Si; O to 1 Si (×2); C to 1 Ru"}, "after": {"eV_against_the_top_on_the_structures_mesh": -0.09, "parting_Ru1–C8_Å": 3.58, "bonded": "Ru to 2 Ru and 2 Si; O to 1 Si (×2); C to 1 Ru"}}, "at_the_top": {"bonds_to_the_slab_Å": {"Ru1–Si(s)": [2.23, 2.35], "Ru1–Ru(s)": [2.44, 2.95], "O7–Si(s)": [1.78], "C8–Ru(s)": [2.15], "O14–Si(s)": [1.8]}, "own_bonds_Å": {"C2–C6": 1.51, "C6–O7": 1.31, "C6–C8": 1.41, "C8–C9": 1.43, "C9–C10": 1.5, "C9–O14": 1.31}, "bader_charge_e": -1.88, "bader_charges_e": {"Ru1": -0.54, "C2": 0.03, "C6": 0.64, "O7": -1.31, "C8": -0.23, "C10": 0.01, "O14": -1.3}, "work_function_eV": {"clean": 5.14, "with_it": 3.84}, "d_band_centre_of_the_bonded_atoms_when_clean_eV": -1.33, "moment_of_the_cell_μB": 0.87, "largest_move_of_a_slab_atom_Å": 0.5, "wavenumbers_cm-1": "20 68 86 130 135 140 154 174 193 207 233 276 292 309 411 521 541 560 613 641 816 950 984 994 1008 1009 1247 1270 1327 1339 1347 1365 1407 1429 1442 1450 2931 2947 2975 3009 3061 3076", "structure_Å": "Ru1 0.00 0.00 1.46; C2 1.21 -3.13 4.29; H3 0.25 -3.37 4.76; H4 1.65 -2.25 4.79; H5 1.91 -3.96 4.45; C6 1.11 -2.89 2.81; O7 2.28 -3.07 2.23; C8 -0.08 -2.67 2.07; C9 -1.30 -2.41 2.75; C10 -1.47 -1.66 4.04; H11 -2.19 -0.84 3.85; H12 -1.94 -2.31 4.80; H13 -0.54 -1.24 4.43; O14 -2.46 -2.75 2.23; Si(s) 0.75 1.86 0.24; Si(s) -1.26 -0.85 -0.17; Ru(s) 1.66 -0.79 -0.14; Ru(s) -1.86 1.64 -0.13; Si(s) 2.45 -3.11 0.46; Ru(s) -0.12 -3.15 -0.03; Si(s) -2.64 -3.13 0.48"}}, "doubts": ["Some of these results are doubtful; see the notes after them."], "notes_on_the_results": {"doubts": ["On a rigid slab the saddle has no imaginary mode, so its lowest one is left out of the rates."]}, "run_times": ["a search for a fragment's poses with the learned potential PET-MAD (78 atoms): 649 s on 16 vCPUs (AMD EPYC).", "a search for a step's saddles with the learned potential PET-MAD (78 atoms): 1,820 s on 16 vCPUs (Intel Xeon).", "rev-vdW-DF2 search for a saddle and its ends in our DFT code, with the learned potential PET-MAD choosing the steps (78 atoms): 1,030 s on 16 vCPUs (Intel Xeon).", "rev-vdW-DF2 relaxation of a slab in our DFT code (64 atoms): 22 s on 16 vCPUs (AMD EPYC).", "rev-vdW-DF2 single point on a slab in our DFT code, with a search for lower electronic states, 3 runs (64 to 78 atoms): 13 to 288 s each on 16 vCPUs (AMD EPYC, Intel Xeon).", "r²SCAN+rVV10 single point on a slab in our DFT code, with a search for lower electronic states, 2 runs (64 to 78 atoms): 79 to 231 s each on 16 vCPUs (AMD EPYC).", "optB88-vdW single point on a slab in our DFT code, with a search for lower electronic states, 2 runs (64 to 78 atoms): 22 to 296 s each on 16 vCPUs (AMD EPYC, Intel Xeon).", "RPBE single point on a slab in our DFT code, with a search for lower electronic states, 2 runs (64 to 78 atoms): 19 to 212 s each on 16 vCPUs (AMD EPYC, Intel Xeon).", "searches for saddles and their ends with a learned potential, and not DFT (78 atoms): 24 s on one shared H100.", "rev-vdW-DF2 force constants of an adsorbate by finite differences in our DFT code, 3 runs (78 atoms): 381 to 948 s each on 16 vCPUs (AMD EPYC, Intel Xeon)."]}